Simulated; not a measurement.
{"formula": "La5Sn13", "space_group": "Immm", "property": "electric field gradients and quadrupole couplings", "method": {"name": "r²SCAN", "program": "dft", "known_error": "In our tests on 74 crystals, 83 quadrupole couplings of various elements lay typically 10% from the measured ones, and within 25% four times in five, though small ones can be far off."}, "notes": ["The gradients are for atoms at rest. Vzz is the tensor's principal value of largest size. A coupling is the size of eQVzz/h, for the isotope's tabulated quadrupole moment Q (Stone, IAEA, INDC(NDS)-0833, 2021). A site's number counts its element's sites in the structure's order.", "Spin–orbit coupling is left out, which can move the gradients at and beside Sn. In our tests it moved some heavy elements' by next to nothing, and Bi's in Bi₂Se₃ by over half.", "The remaining notes are on the crystal's structure and ground state.", "r²SCAN puts grey tin, the reference for Sn, about 0.1 eV per atom too far below white tin, the metal (against the real difference in Mehl et al., arXiv:2010.07168). So a metal's formation energy can be about 0.1 eV too high for each Sn atom, as our fit to measured intermetallics also finds, with a wide scatter. That changes its energy above the hull only where elemental Sn is a competing phase."], "caution": "Some of these results are doubtful; see the notes after them.", "structure": {"cell": {"a": 4.462, "b": 4.557, "c": 51.933}, "sites": [["La", "2a", 0, 0, 0], ["La", "4i", 0, 0, 0.3991], ["La", "4j", 0.5, 0, 0.3261], ["Sn", "2c", 0.5, 0.5, 0], ["Sn", "4i", 0, 0, 0.1187], ["Sn", "4i", 0, 0, 0.222], ["Sn", "4i", 0, 0, 0.2772], ["Sn", "4j", 0.5, 0, 0.0514], ["Sn", "4j", 0.5, 0, 0.155], ["Sn", "4j", 0.5, 0, 0.4495]], "relaxed_in": "r²SCAN", "starting_structure": "a guess, made by putting other elements into another crystal's structure, and relaxing or resizing it with learned potentials"}, "values": {"sites": {"La1": {"Vzz_1e21_V_per_m2": 0.78, "asymmetry": 0.45, "Vzz_axis": "along b", "isotope": "139La", "quadrupole_coupling_size_MHz": 3.9, "highest_NQR_line_MHz": 0.819}, "La2": {"Vzz_1e21_V_per_m2": -3.44, "asymmetry": 0.4, "Vzz_axis": "along a", "isotope": "139La", "quadrupole_coupling_size_MHz": 17.1, "highest_NQR_line_MHz": 3.62}, "La3": {"Vzz_1e21_V_per_m2": -2.87, "asymmetry": 0.24, "Vzz_axis": "along a", "isotope": "139La", "quadrupole_coupling_size_MHz": 14.3, "highest_NQR_line_MHz": 3.05}, "Sn1": {"Vzz_1e21_V_per_m2": 26.1, "asymmetry": 0.09}, "Sn2": {"Vzz_1e21_V_per_m2": -16.4, "asymmetry": 0.5}, "Sn3": {"Vzz_1e21_V_per_m2": -14.9, "asymmetry": 0.75}, "Sn4": {"Vzz_1e21_V_per_m2": -14.1, "asymmetry": 0.82}, "Sn5": {"Vzz_1e21_V_per_m2": -13.9, "asymmetry": 0.13}, "Sn6": {"Vzz_1e21_V_per_m2": -15.3, "asymmetry": 0.44}, "Sn7": {"Vzz_1e21_V_per_m2": -13.7, "asymmetry": 0.07}}}, "ground_state": {"method": "r²SCAN", "program": "dft", "energy_above_hull_meV_per_atom": 13, "magnetic_order": "none"}, "notes_on_the_results": {"notes": ["At La1, a coarser mesh of k-points changes the gradient by 16%.", "At Sn1, Sn2, Sn3, Sn4, Sn5, Sn6 and Sn7, a coarser mesh of k-points may change the gradient by up to a quarter, or by 0.04 × 10²¹ V/m² where it is small.", "Where the asymmetry is near 1, Vzz's sign and axis say little."]}, "run_times": {"this_property": ["r²SCAN single point with electric field gradients, 2 runs (18 atoms): 23 s (169 k-points) and 55 s (384 k-points) on 16 vCPUs."]}}